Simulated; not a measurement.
{"formula": "SrGa2O4", "space_group": "I-42d", "property": "effective masses", "method": {"name": "r²SCAN without spin–orbit coupling or phonons, as the bare bands' conductivity masses, averaged over each edge's carriers at 300 K", "program": "The DFT code and BoltzTraP2 26.3.1", "known_error": "We have no test on bands as narrow as its holes', whose masses depend strongly on the functional, and whose real carriers often hop as small polarons, while in our tests the electrons' masses of 12 semiconductors were 8% off HSE06's."}, "notes": ["A carrier's mass is the harmonic mean over directions.", "The distance to the next band is the least at one k-point, among the states within 0.1 eV of the edge.", "Coordinates of k are in the reciprocal axes of the conventional cell.", "The remaining notes are on the crystal's structure and ground state.", "The gap in r²SCAN is typically 20 to 30% too narrow, by our tests."], "caution": "The crystal's structure or ground state is in some doubt; see the notes after the results.", "values": {"electron_mass_mₑ": 0.36, "electron_masses_by_direction_mₑ": {"in the ab plane": 0.37, "along c": 0.34}, "electron_density_of_states_mass_mₑ": 0.35, "effective_density_of_conduction_states_at_300_K_per_cm3": 5.3e+18, "conduction_bottom_at": "Γ", "distance_to_the_next_conduction_band_eV": 2.32, "hole_mass_mₑ": 6.2, "hole_masses_by_direction_mₑ": {"in the ab plane": 6.9, "along c": 5.3}, "hole_density_of_states_mass_mₑ": 11, "effective_density_of_valence_states_at_300_K_per_cm3": 9.3e+20, "valence_top_at": "zone-boundary point k = (1, 0, 0)", "distance_to_the_next_valence_band_eV": 0.0}, "structure": {"cell": {"a": 7.731, "c": 6.269}, "sites": [["Sr", "4a", 0, 0, 0], ["Ga", "8d", 0.4302, 0.25, 0.125], ["O", "16e", 0.0533, 0.7077, 0.8785]], "relaxed_in": "r²SCAN", "starting_structure": "a calculated one from the Alexandria database"}, "ground_state": {"method": "r²SCAN", "program": "dft", "energy_above_hull_meV_per_atom": 97, "magnetic_order": "none"}, "notes_on_the_results": {"notes": ["Two bands meet at the valence top, to within 5 meV.", "The remaining notes are on the crystal's structure and ground state.", "The crystal lies 97 meV per atom above another structure of this formula, one from the Materials Project in space group P2_1/c."]}, "run_times": {"this_property": ["r²SCAN single point with band energies, 2 runs (14 atoms, 45 k-points): 9 s (bands at 17 k-points) and 18 s (bands at 40 k-points) on 4 vCPUs (AMD EPYC).", "r²SCAN single point with band energies, 4 runs (14 atoms, 45 k-points): from 12 s (bands at 113 k-points) to 32 s (bands at 320 k-points) on 16 vCPUs (AMD EPYC), summing to 78 s.", "BoltzTraP2, band interpolation and Boltzmann transport (14 atoms, 7 bands, 319 irreducible k-points): 16 s on 4 vCPUs (AMD EPYC).", "Together these used 24 vCPU-minutes."]}}